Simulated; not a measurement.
{"step": "SiH2Cl* → SiH2* + Cl*", "face": "NbSi₂(10-12)", "about": "Part of a network of reactions for the thermal atomic layer deposition of NbSi2 on itself. The slab was cut from the crystal at rev-vdW-DF2's lattice (a = 4.810, c = 6.607 Å), and is 7.6 Å thick, with its lowest 52% of atoms held and Si outermost. In rev-vdW-DF2 it had the lowest surface energy, by only 1 to 3%, of 24 endings of 6 low-index faces that aren't polar, each in its smallest cell, at chemical potentials midway between those of the film's equilibria with its two neighbouring solids. In rev-vdW-DF2's tests of this slab with Cl, CO and an adatom, a finer k-mesh than the energies' moved an energy of adsorption by up to 0.006 eV (0.5%), a wider cell (where the site was the same) by 0.01 eV (1.0%), and more held layers by 0.03 eV (2.5%), where the percentages are of those energies' mean size.", "method": "Plane-wave PAW DFT in our DFT code. rev-vdW-DF2 made the structures and vibrations, from starts that learned potentials proposed, and r²SCAN+rVV10, optB88-vdW and RPBE are single points on those structures. optB88-vdW is close kin to rev-vdW-DF2, so their agreement shows little, and RPBE has no dispersion, so it binds large fragments too weakly. A star marks what is adsorbed. Each fragment is alone in its cell on a clean face, where a film that grows is crowded and rough. Energies are electronic, with no zero-point energy unless they say so. The slab is Nb27Si60, with its lowest 45 atoms held, in a cell of 1.53 nm² by 22.5 Å, with a dipole correction. Its k-mesh is 2×2 shifted for structures and 3×3 shifted for energies, which are extrapolated from a Gaussian smearing of 0.2 eV. Each energy had a search for lower electronic states. rev-vdW-DF2's also tested for a magnet, and the other methods have spin only where it found one. Wavenumbers are with the slab held still, so by the reduced mass the stretch of a bond to one of its atoms is too low, by up to about half where that atom is much the lighter. Reactants and products are each at their lowest found, and apart, from runs that aren't among those timed here. Atoms count as bonded within 1.22 times the sum of their covalent radii plus 0.1 Å, and hollows of different stacking aren't told apart.", "search": "The learned potential PET-MAD began 18 scans and 40 guesses with the bonds half made, and refined the lowest, which it also tried at 24 other places. Another learned potential climbed from 32 copies of the lowest tops. DFT tried 3 of the lowest paths, and a lower one may exist. Moves between sites and conformers are taken to be faster than the step. One calculator jumped between all these structures, which is the likely cause of any warning on its trajectory's energy.", "known_errors": ["Against 15 barriers of small molecules on Ru, Rh, Ir and NiAl, derived from measurements (three are those of functionals that match molecular beams, one of them RPBE), the mean absolute error was 0.41 eV (46% of the mean size) in rev-vdW-DF2, 0.50 (55%) in r²SCAN+rVV10, 0.35 (39%) in optB88-vdW and 0.16 (18%) in RPBE. On average rev-vdW-DF2 put the 7 from the gas 0.56 eV (77%) too low, the 5 splittings on the surface 0.29 eV (31%) too low and the 3 recombinations 0.28 eV (22%) too high. In rev-vdW-DF2, 29 differences between them of over 0.2 eV (0.87 on average) were 58% off, and 86% had the right sign. So rev-vdW-DF2 missed our pass mark (0.2 eV and 25%, with differences under 50% off and 85% right in sign). RPBE met it. Trends between faces are barely tested. No measured case had a halogen, a precursor or a large ligand, or was on Mo or a silicide.", "A random 162 steps were searched again on PET-MAD alone, about three times as hard and from another seed. In rev-vdW-DF2 its top was over 0.1 eV lower (about 14% of a typical barrier) in 24, and that much higher in 11. Only 10 of the lower ones were converged saddles that lead to the products, and those were at most 0.5 eV lower.", "As a test of the program alone, VASP made r²SCAN+rVV10 single points on the same structures for 1099 steps of smaller fragments without spin. Its barriers differed from our DFT code's by a mean 0.004 eV (0.6% of their mean size), and by at most 0.03."], "outcome": "The top is a saddle that was converged on DFT's forces, with a negative curvature along its mode. DFT relaxations from its two sides gave the structures before and after it. Those could stop at 0.05 eV/Å, so either may be a shelf and no true minimum.", "top_above_the_reactants_eV": {"rev-vdW-DF2": 0.19, "r²SCAN+rVV10": 0.3, "optB88-vdW": 0.14, "RPBE": 0.29, "range": "0.16 eV, 70% of their mean size (0.16 eV without RPBE)"}, "reaction_energy_eV": {"rev-vdW-DF2": -0.53, "r²SCAN+rVV10": -0.55, "optB88-vdW": -0.53, "RPBE": -0.47, "range": "0.08 eV, 15% of their mean size (0.02 eV without RPBE)", "signs": "agree"}, "rates": {"about": "By transition-state theory, at kT/h over the highest in free energy of the top and the two sides, with no tunnelling, diffusion or count of equivalent paths. Where two fragments meet, a constant is per site, and is to be multiplied by both coverages. The adsorbate's atoms vibrate harmonically on a rigid slab, with imaginary modes and those under 50 cm⁻¹ raised to that, which understates the entropy of what is loosely bound.", "°C": [200, 300, 400], "forward": {"rev-vdW-DF2_zero_point_change_to_the_top_eV": 0.02, "rev-vdW-DF2_prefactor_over_the_top_at_300_°C_per_s": "4.5e+12", "log10_rate_constant_per_s": {"rev-vdW-DF2": [10.4, 10.8, 11.1], "r²SCAN+rVV10": [9.3, 9.9, 10.3], "optB88-vdW": [11.0, 11.3, 11.5], "RPBE": [9.4, 10.0, 10.4], "range": [1.7, 1.4, 1.2], "range_without_RPBE": [1.7, 1.4, 1.2]}}, "backward": {"rev-vdW-DF2_zero_point_change_to_the_top_eV": 0.02, "rev-vdW-DF2_prefactor_over_the_top_at_300_°C_per_s": "4.8e+12", "log10_rate_constant_per_s": {"rev-vdW-DF2": [4.9, 6.2, 7.2], "r²SCAN+rVV10": [3.5, 5.1, 6.2], "optB88-vdW": [5.4, 6.6, 7.5], "RPBE": [4.5, 5.9, 6.9], "range": [1.9, 1.5, 1.3], "range_without_RPBE": [1.9, 1.5, 1.3]}}}, "in_rev-vdW-DF2": {"apart": {"SiH2Cl*": "Si to 2 Nb and 2 Si; H to 1 Nb (×2)", "Cl*": "Cl to 1 Nb and 1 Si", "SiH2*": "Si to 2 Nb and 2 Si; H to 1 Nb"}, "along_the_path": {"before": {"eV_against_the_top_on_the_structures_mesh": -0.02, "parting_Si1–Cl4_Å": 2.16, "bonded": "Si to 2 Nb and 1 Si; H to 1 Nb"}, "top": {"eV_against_the_top_on_the_structures_mesh": 0.0, "parting_Si1–Cl4_Å": 2.25, "bonded": "Si to 2 Nb and 1 Si; H to 1 Nb; Cl to 1 Si"}, "after": {"eV_against_the_top_on_the_structures_mesh": -0.33, "parting_Si1–Cl4_Å": 3.6, "bonded": "Si to 2 Nb and 1 Si; H to 1 Nb; Cl to 1 Si"}}, "at_the_top": {"bonds_to_the_slab_Å": {"Si1–Nb(s)": [2.68, 2.68], "Si1–Si(s)": [2.71], "H3–Nb(s)": [1.95], "Cl4–Si(s)": [2.65]}, "own_bonds_Å": {"Si1–H2": 1.49, "Si1–H3": 1.62, "Si1–Cl4": 2.25}, "bader_charge_e": -0.52, "bader_charges_e": {"Si1": 1.38, "H2": -0.61, "H3": -0.6, "Cl4": -0.69}, "work_function_eV": {"clean": 4.98, "with_it": 5.0}, "d_band_centre_of_the_bonded_atoms_when_clean_eV": 0.6, "largest_move_of_a_slab_atom_Å": 0.16, "wavenumbers_cm-1": "27i 92 116 190 237 327 485 593 757 1317 1457 2121", "structure_Å": "Si1 0.00 0.00 0.77; H2 -0.66 -0.48 2.01; H3 1.23 -1.06 0.78; Cl4 1.21 1.56 1.85; Nb(s) -1.44 0.14 -1.49; Nb(s) 1.57 -1.04 -1.15; Si(s) -0.93 -2.27 -0.39; Si(s) 2.50 1.46 -0.47"}}, "run_times": ["a search for a fragment's poses with the learned potential PET-MAD (91 atoms): 195 s on 16 vCPUs (AMD EPYC).", "a search for a step's saddles with the learned potential PET-MAD (91 atoms): 1,356 s on 16 vCPUs (AMD EPYC).", "rev-vdW-DF2 search for a saddle and its ends in our DFT code, with the learned potential PET-MAD choosing the steps (91 atoms): 852 s on 16 vCPUs (AMD EPYC).", "rev-vdW-DF2 relaxation of a slab in our DFT code (87 atoms): 33 s on 16 vCPUs (AMD EPYC).", "rev-vdW-DF2 single point on a slab in our DFT code, with a search for lower electronic states, 3 runs (87 to 91 atoms): 16 to 329 s each on 16 vCPUs (AMD EPYC).", "r²SCAN+rVV10 single point on a slab in our DFT code, with a search for lower electronic states, 2 runs (87 to 91 atoms): 126 to 142 s each on 16 vCPUs (AMD EPYC).", "optB88-vdW single point on a slab in our DFT code, with a search for lower electronic states, 2 runs (87 to 91 atoms): 36 to 57 s each on 16 vCPUs (AMD EPYC).", "RPBE single point on a slab in our DFT code, with a search for lower electronic states, 2 runs (87 to 91 atoms): 31 to 49 s each on 16 vCPUs (AMD EPYC).", "searches for saddles and their ends with a learned potential, and not DFT (91 atoms): 16 s on one shared H100.", "rev-vdW-DF2 force constants of an adsorbate by finite differences in our DFT code (91 atoms): 319 s on 16 vCPUs (AMD EPYC)."]}